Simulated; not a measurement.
{"step": "Ti(C6H6)2(NH3)* → Ti(C6H6)(NH3)* + C6H6*", "abbreviations": {"C6H6": "benzene, C6H6"}, "face": "TiN(100)", "about": "Part of a network of reactions for the thermal atomic layer deposition of TiN on itself. The slab was cut from the crystal at rev-vdW-DF2's lattice (a = 4.230 Å), and is 6.4 Å thick, with its lowest 50% of atoms held and N and Ti outermost. In rev-vdW-DF2 it had the lowest surface energy of 6 endings with the film's own formula, of 6 low-index faces that aren't polar, each in its smallest cell. In rev-vdW-DF2's tests of this slab with Cl, CO and an adatom, a finer k-mesh than the energies' moved an energy of adsorption by up to 0.03 eV (1.4%), a wider cell (where the site was the same) by 0.010 eV (0.5%), and more held layers by 0.12 eV (6.2%), where the percentages are of those energies' mean size. Its low work function can bring the program's warning of density in the vacuum, but 7.5 Å more vacuum moved the energies of NH₃, NH₂ and Br by under 0.001 eV (0.1% of their binding). Vibrations are taken on a rigid slab, so by the reduced mass the stretch of a bond to one of its N, other than H's, can be a quarter or more too low.", "method": "Plane-wave PAW DFT in our DFT code. rev-vdW-DF2 made the structures and vibrations, from starts that learned potentials proposed, and r²SCAN+rVV10, optB88-vdW and RPBE are single points on those structures. optB88-vdW is close kin to rev-vdW-DF2, so their agreement shows little, and RPBE has no dispersion, so it binds large fragments too weakly. A star marks what is adsorbed. Each fragment is alone in its cell on a clean face, where a film that grows is crowded and rough. Energies are electronic, with no zero-point energy unless they say so. The slab is Ti60N60, with its lowest 60 atoms held, in a cell of 1.34 nm² by 27.5 Å, with a dipole correction. Its k-mesh is 2×2 shifted for structures and 2×2 shifted for energies, which are extrapolated from a Gaussian smearing of 0.2 eV. Each energy had a search for lower electronic states. rev-vdW-DF2's also tested for a magnet, and the other methods have spin only where it found one. Wavenumbers are with the slab held still, so by the reduced mass the stretch of a bond to one of its atoms is too low, by up to about half where that atom is much the lighter. Reactants and products are each at their lowest found, and apart, from runs that aren't among those timed here. Atoms count as bonded within 1.22 times the sum of their covalent radii plus 0.1 Å, and hollows of different stacking aren't told apart.", "search": "The learned potential PET-MAD began 32 scans, and refined the lowest, which it also tried at 24 other places. Another learned potential climbed from 32 copies of the lowest tops. DFT tried 4 of the lowest paths, and a lower one may exist. Moves between sites and conformers are taken to be faster than the step. One calculator jumped between all these structures, which is the likely cause of any warning on its trajectory's energy.", "known_errors": ["Against 15 barriers of small molecules on Ru, Rh, Ir and NiAl, derived from measurements (three are those of functionals that match molecular beams, one of them RPBE), the mean absolute error was 0.41 eV (46% of the mean size) in rev-vdW-DF2, 0.50 (55%) in r²SCAN+rVV10, 0.35 (39%) in optB88-vdW and 0.16 (18%) in RPBE. On average rev-vdW-DF2 put the 7 from the gas 0.56 eV (77%) too low, the 5 splittings on the surface 0.29 eV (31%) too low and the 3 recombinations 0.28 eV (22%) too high. In rev-vdW-DF2, 29 differences between them of over 0.2 eV (0.87 on average) were 58% off, and 86% had the right sign. So rev-vdW-DF2 missed our pass mark (0.2 eV and 25%, with differences under 50% off and 85% right in sign). RPBE met it. Trends between faces are barely tested. No measured case had a halogen, a precursor or a large ligand, or was on Mo or a silicide.", "In all 26 whole reactions that were checked against tabulated enthalpies (of metal halides, carbonyls and RuO₄), all four methods put the way from the gaseous precursor to the film too far uphill, by a mean 1.6 to 1.9 eV a molecule (47% to 57% of the mean size). Their spread doesn't show this error, and how it's shared among the steps is unknown.", "A random 162 steps were searched again on PET-MAD alone, about three times as hard and from another seed. In rev-vdW-DF2 its top was over 0.1 eV lower (about 14% of a typical barrier) in 24, and that much higher in 11. Only 10 of the lower ones were converged saddles that lead to the products, and those were at most 0.5 eV lower.", "As a test of the program alone, VASP made r²SCAN+rVV10 single points on the same structures for 1099 steps of smaller fragments without spin. Its barriers differed from our DFT code's by a mean 0.004 eV (0.6% of their mean size), and by at most 0.03."], "outcome": "On the lowest proposed path DFT couldn't converge this step's saddle, so the barrier is only an estimate, which may be too high or too low. The top is no stationary point: DFT relaxed it with its reacting coordinates held where PET-MAD's path was highest, and with springs on any other bond within the adsorbate that was about to part. ", "reaction_energy_eV": {"r²SCAN+rVV10": -0.81, "optB88-vdW": -0.83, "RPBE": -0.23, "signs": "agree"}, "in_rev-vdW-DF2": {"apart": {"Ti(C6H6)2(NH3)*": "no bond to the slab", "Ti(C6H6)(NH3)*": "Ti to 1 N and 4 Ti; C to 1 Ti; N to 1 Ti", "C6H6*": "no bond to the slab"}, "at_the_top": {"bonds_to_the_slab_Å": "none, and the nearest contact is 2.14 Å", "own_bonds_Å": {"C2–C4": 1.39, "C4–C6": 1.41, "C6–C8": 1.39, "Ti1–C10": 2.31, "C8–C10": 1.42, "Ti1–C12": 2.53, "C2–C12": 1.41, "C10–C12": 1.43, "Ti1–C14": 2.36, "Ti1–C16": 2.32, "C14–C16": 1.39, "Ti1–C18": 2.23, "C16–C18": 1.46, "Ti1–C20": 2.33, "C18–C20": 1.44, "Ti1–C22": 2.32, "C20–C22": 1.4, "Ti1–C24": 2.23, "C14–C24": 1.43, "C22–C24": 1.44, "Ti1–N26": 2.33}, "bader_charge_e": 0.1, "bader_charges_e": {"Ti1": 1.4, "C2": -0.01, "C4": -0.02, "C6": -0.02, "C8": -0.04, "C10": -0.22, "C12": -0.15, "C14": -0.1, "C16": -0.18, "C18": -0.3, "C20": -0.12, "C22": -0.14, "C24": -0.19, "N26": -1.12}, "work_function_eV": {"clean": 3.18, "with_it": 2.91}, "moment_of_the_cell_μB": 1.69, "largest_move_of_a_slab_atom_Å": 0.1, "wavenumbers_cm-1": "35i 41 44 53 64 72 96 113 122 140 148 175 192 210 228 274 307 331 332 360 376 392 434 508 564 567 573 581 591 592 660 666 723 727 752 772 779 782 846 874 889 917 923 947 952 959 977 988 1003 1010 1029 1056 1106 1124 1147 1153 1163 1171 1278 1320 1339 1343 1370 1387 1443 1446 1452 1484 1516 1542 1572 1603 2997 3008 3041 3050 3059 3068 3072 3075 3085 3088 3099 3115 3205 3318 3422", "structure_Å": "Ti1 0.00 0.00 3.03; C2 1.85 -2.54 4.32; H3 1.53 -3.58 4.32; C4 2.33 -1.95 5.48; H5 2.40 -2.54 6.40; C6 2.72 -0.60 5.48; H7 3.06 -0.12 6.40; C8 2.68 0.13 4.30; H9 3.05 1.16 4.29; C10 2.26 -0.46 3.08; H11 2.54 0.01 2.14; C12 1.77 -1.80 3.12; H13 1.50 -2.34 2.20; C14 -1.33 -1.60 4.14; H15 -1.15 -2.67 4.29; C16 -2.00 -1.18 2.99; H17 -2.39 -1.91 2.29; C18 -2.20 0.25 2.72; H19 -2.97 0.57 2.02; C20 -1.88 1.15 3.81; H21 -2.13 2.21 3.70; C22 -1.14 0.72 4.91; H23 -0.83 1.44 5.68; C24 -0.74 -0.65 5.03; H25 -0.18 -0.99 5.90; N26 0.73 2.19 2.77; H27 0.57 2.65 3.67; H28 0.07 2.61 2.08; H29 1.67 2.47 2.46"}}, "notes": ["Whatever has over nine atoms other than H is in a wider cell than the rest. Each energy is taken against its own cell's clean slab."], "run_times": ["a search for a fragment's poses with the learned potential PET-MAD (149 atoms): 1,021 s on 16 vCPUs (AMD EPYC).", "a search for a step's saddles with the learned potential PET-MAD (149 atoms): 4,421 s on 16 vCPUs (Intel Xeon).", "rev-vdW-DF2 search for a saddle and its ends in our DFT code, with the learned potential PET-MAD choosing the steps, 2 runs (149 atoms): 3,026 to 11,879 s each on 16 vCPUs (AMD EPYC, Intel Xeon).", "rev-vdW-DF2 relaxation of a slab in our DFT code (120 atoms): 53 s on 16 vCPUs (AMD EPYC).", "rev-vdW-DF2 single point on a slab in our DFT code, with a search for lower electronic states, 3 runs (120 to 149 atoms): 42 to 1,138 s each on 16 vCPUs (AMD EPYC, Intel Xeon).", "r²SCAN+rVV10 single point on a slab in our DFT code, with a search for lower electronic states, 2 runs (120 to 149 atoms): 413 to 441 s each on 16 vCPUs (AMD EPYC, Intel Xeon).", "optB88-vdW single point on a slab in our DFT code, with a search for lower electronic states, 2 runs (120 to 149 atoms): 58 to 974 s each on 16 vCPUs (AMD EPYC, Intel Xeon).", "RPBE single point on a slab in our DFT code, with a search for lower electronic states, 2 runs (120 to 149 atoms): 42 to 371 s each on 16 vCPUs (AMD EPYC).", "searches for saddles and their ends with a learned potential, and not DFT (149 atoms): 36 s on one shared H100.", "rev-vdW-DF2 force constants of an adsorbate by finite differences in our DFT code, 5 runs (149 atoms): 1,519 to 5,254 s each on 16 vCPUs (AMD EPYC, Intel Xeon)."]}